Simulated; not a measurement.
{"formula": "NaMnP2O7", "space_group": "P2_1", "property": "electric field gradients and quadrupole couplings", "method": {"name": "r²SCAN+U (U = 1.7 eV on Mn)", "program": "dft", "known_error": "In our tests on 74 crystals, none a known magnet or with a U, 83 quadrupole couplings lay typically 10% from the measured ones, but small ones can be far off, and in four salts with nearly degenerate d orbitals Fe's Mössbauer splittings were mostly 1.6 to 3 times too large."}, "notes": ["The gradients are for atoms at rest. Vzz is the tensor's principal value of largest size. A coupling is the size of eQVzz/h, for the isotope's tabulated quadrupole moment Q (Stone, IAEA, INDC(NDS)-0833, 2021). A site's number counts its element's sites in the structure's order.", "The gradients are those of the magnetic state, whose order, uneven filling of the orbitals or slight distortion can give a site a gradient or an asymmetry that the structure's symmetry forbids. Where it makes a site's atoms differ, the largest is given. An NQR line leaves out the hyperfine field of that order, which would split it.", "The remaining notes are on the crystal's structure and ground state.", "In our tests on oxides, the gap in r²SCAN with a U missed measured ones by 0.5 eV on average, and was about as often too wide as too narrow.", "r²SCAN+U can choose the wrong magnetic order, or give one to a crystal that really has none."], "caution": "Some of these results are doubtful; see the notes after them.", "values": {"sites": {"Na": {"Vzz_1e21_V_per_m2": 0.87, "asymmetry": 0.99, "isotope": "23Na", "quadrupole_coupling_size_MHz": 2.19, "highest_NQR_line_MHz": 1.26}, "Mn": {"Vzz_1e21_V_per_m2": -4.54, "asymmetry": 0.15, "isotope": "55Mn", "quadrupole_coupling_size_MHz": 36.2, "highest_NQR_line_MHz": 10.8}, "P1": {"Vzz_1e21_V_per_m2": 5.94, "asymmetry": 0.44}, "P2": {"Vzz_1e21_V_per_m2": 5.37, "asymmetry": 0.57}, "O1": {"Vzz_1e21_V_per_m2": 10.2, "asymmetry": 0.43, "isotope": "17O", "quadrupole_coupling_size_MHz": 6.29, "highest_NQR_line_MHz": 1.83}, "O2": {"Vzz_1e21_V_per_m2": 10.1, "asymmetry": 0.72, "isotope": "17O", "quadrupole_coupling_size_MHz": 6.22, "highest_NQR_line_MHz": 1.72}, "O3": {"Vzz_1e21_V_per_m2": 10.3, "asymmetry": 0.35, "isotope": "17O", "quadrupole_coupling_size_MHz": 6.38, "highest_NQR_line_MHz": 1.87}, "O4": {"Vzz_1e21_V_per_m2": 10.0, "asymmetry": 0.42, "isotope": "17O", "quadrupole_coupling_size_MHz": 6.19, "highest_NQR_line_MHz": 1.8}, "O5": {"Vzz_1e21_V_per_m2": 8.29, "asymmetry": 0.36, "isotope": "17O", "quadrupole_coupling_size_MHz": 5.13, "highest_NQR_line_MHz": 1.5}, "O6": {"Vzz_1e21_V_per_m2": 9.22, "asymmetry": 0.25, "isotope": "17O", "quadrupole_coupling_size_MHz": 5.71, "highest_NQR_line_MHz": 1.69}, "O7": {"Vzz_1e21_V_per_m2": 12.8, "asymmetry": 0.53, "isotope": "17O", "quadrupole_coupling_size_MHz": 7.94, "highest_NQR_line_MHz": 2.27}}}, "structure": {"cell": {"a": 4.744, "b": 8.209, "c": 7.227, "beta": 109.67}, "sites": [["Na", "2a", 0.01, 0, 0.2465], ["Mn", "2a", 0.0101, 0.4201, 0.2293], ["P", "2a", 0.4036, 0.2275, 0.0149], ["P", "2a", 0.403, 0.1456, 0.6181], ["O", "2a", 0.2228, 0.3695, 0.0519], ["O", "2a", 0.215, 0.9912, 0.6076], ["O", "2a", 0.2647, 0.6062, 0.3255], ["O", "2a", 0.2633, 0.7377, 0.8661], ["O", "2a", 0.2802, 0.0612, 0.0271], ["O", "2a", 0.2882, 0.2411, 0.4313], ["O", "2a", 0.3652, 0.2632, 0.7866]], "relaxed_in": "r²SCAN+U (U = 1.7 eV on Mn)", "starting_structure": "a calculated one from the Open Quantum Materials Database"}, "ground_state": {"method": "r²SCAN+U", "program": "dft", "energy_above_hull_meV_per_atom": 0, "magnetic_order": "ferromagnetic"}, "notes_on_the_results": {"notes": ["Where the asymmetry is near 1, Vzz's sign and axis say little.", "The remaining notes are on the crystal's structure and ground state.", "The electrons with a U may settle in several states, and this is the lowest that a search found in this cell."]}, "run_times": {"this_property": ["r²SCAN+U single point with electric field gradients (22 atoms, 144 k-points, spin-polarised): 58 s on 16 vCPUs (Intel Xeon)."]}}